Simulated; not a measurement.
{"title": "A matched pair for the selective deposition of HfO₂: HfCl₄, with butanal as the inhibitor, on Si₃N₄ and on SiO₂", "precursor": "HfCl₄ [hafnium tetrachloride]", "inhibitor": "butanal", "series": ["Selective deposition: HfCl₄ [hafnium tetrachloride], after butanal, on two surfaces. The first is each member in turn, and the second is amorphous SiO₂ with 4.1 OH per nm²", "Selective deposition: HfCl₄ [hafnium tetrachloride], after each inhibitor, on two surfaces. The first is amorphous Si₃N₄ with 4.3 NH₂ and 4.3 NH per nm², and the second is amorphous SiO₂ with 4.1 OH per nm²"], "method": "Plane-wave PAW DFT, on periodic slabs. Learned potentials quenched any glass and proposed the poses and paths, and r²SCAN+rVV10 refined the lowest, so it gives the structures, bond lengths and charges. The other functionals' energies are single points on those structures, with hybrids only where the slab has a gap. A lower pose or path may exist, and only a few sorts of first reaction were searched. On a layer those were up to three sorts at what is left of the surface, and one attack on the inhibitor.", "known_errors": "Such calculations failed our test of whether they predict a measured selectivity. A kinetic rule, which we fixed beforehand, turned their energies into a call of growth on one surface, on the other, or with no selectivity. It was right for 22 of 50 published cases (44%), where always saying “no selectivity” is right for 25. Of the 25 selective cases it got 6 and had 3 backwards, and it called 9 of the other 25 selective. Where all the functionals agreed it was right for 19 of 38. On 24 further cases it got 11, as does that same guess. This tests the slabs, the energies and that rule together, and says nothing of any one energy's accuracy. The simpler comparisons of rates that are given here weren't tested themselves, and neither they nor the methods' agreement should be read as a forecast of whether or where a film grows. Each surface is one small, ideal patch, which is taken to stay as it is. A rate is that of the most reactive site that was found, however scarce, so a face with few such sites can seem as reactive as one with many. Steps, grain boundaries, dirt, later reactions, the precursor's decomposition in the gas and the growth of nuclei are left out, so a ratio of first steps' rates isn't a film's selectivity. This method's transition states missed our check against measurements: r²SCAN+rVV10 put 18 of 19, mostly of small molecules on silicon and metals, lower against the gas than experiments do, and was off by 0.38 eV on average (76% of their mean size, or 3.7 decades in a rate at 250 °C), and rev-vdW-DF2 by 0.30 eV (59%). A second check judged r²SCAN+rVV10's mean errors by pass marks that we fixed beforehand. Its measurements are mostly of small molecules, and its desorptions mostly of weakly bound ones, near 200 K. The 55 free-energy barriers to desorption from metals were 22% off, mostly too high, which passes, but is no better than guessing one value for all (rev-vdW-DF2 was 30% off, mostly too low, and misses). Without Au and Ag r²SCAN+rVV10's error is 32%, which would miss. The 31 on bare oxides and graphite were 18% off, which passes (rev-vdW-DF2 was 29% off, and misses). The 20 prefactors of desorption were 1.5 decades off, mostly too high, which only just passes, but is no better than guessing one value for all. The 16 free-energy barriers to a first reaction on metals were 26% off, mostly too low, which misses (rev-vdW-DF2 was 26% off, mostly too low, and misses). The 14 free-energy barriers to a layer's decomposition on metals were 51% off, mostly too high, which misses, and is no better than guessing one value for all (rev-vdW-DF2 was 50% off, and misses). The worst was four times too high, in a perfect layer that left its fragments no free site, and 3 more layers gave no value. The 10 chances that a precursor reacts at a collision were 4.2 decades off, too high in 8, which misses, and is no better than guessing one value for all (rev-vdW-DF2 was 4.0 decades off, too high in 8, and misses). About half of those references are our estimates from the dose that saturates a face, whereas the calculation is for its best site. The 12 chances that H₂ or CH₄ reacts at a collision with a metal were 1.6 decades off, too high in 12, which passes (rev-vdW-DF2 was 1.0 decades off, too high in 10, and passes). The 43 full layers' densities were 27% off, which misses. On metals the outcome was right for 42 of 43 molecules that react on heating, and 18 of 27 that leave whole, which misses. Another 5 of its slowest cases hadn't ended. No rate was checked for a precursor of Mo, Ru or Hf, on a native oxide, or for any precursor on a layer. The Si₃N₄ slab isn't in its lowest form. The values here count from the slab as it was prepared, unless they say otherwise. The SiO₂ slab isn't in its lowest form. The values here count from the slab as it was prepared, unless they say otherwise.", "definitions": "Energies are electronic ones, in eV, with no zero-point term. A binding energy, a top and a reaction energy count from the surface and the molecule apart, and are negative where they lie lower. A reaction's top is its highest saddle, or what stands in for one, and its products may lie higher still. Its barrier is that top above the whole molecule's bound state, as it's given. No barrier was searched between that state and the gas or a path's start, so the desorption barrier is taken as the binding's size. A reaction's values are those of the site where its path was followed, and its product may lie lower at another. A table of the fastest reaction's rates takes each method's own fastest at each temperature. But on a layer each reaction's way in from the gas was followed too, and gives the top where it's the harder step. A star marks what is bound to the surface, and ·H a molecule or ligand that has taken up a hydrogen.", "rates": {"about": "Rates are by transition-state theory, from each named method's energies on r²SCAN+rVV10's structures, with a value for each temperature. The spread is the range of the methods' logarithms. rev-vdW-DF2 and optB88-vdW are close kin, so their agreement shows little. Gases are ideal, with their translation, rigid rotation, symmetry number and spin. Calculated vibrations are r²SCAN+rVV10's harmonic ones, of the whole molecule and of the surface's light atoms that it engages. A small imaginary one counts as real, and any under 50 cm⁻¹ is raised to that. Vibrations from the clean face are r²SCAN+rVV10's harmonic ones for the same sort of state without the inhibitor, so they leave out any entropy that crowding takes. Estimated vibrations come from a rule of ours, which turns a gas's rigid motions into soft vibrations and is fitted to calculated ones, so their prefactors are only typical ones. On 919 calculated states, most of them outside that fit, it misses the free energy's thermal part by 12% on average (about 13-fold in a rate at 280 °C), and by far more with bulky ligands, so it's shifted to match a like calculated state where there is one. Every site is taken to cover 0.2 nm², to match the calculated one, to ignore its neighbours and to trap each molecule that strikes it while it's empty. Desorption follows from that by detailed balance. “At once” marks a constant over kT/h, about 10¹³ s⁻¹, where this theory fails and no spread is given. A reaction's rate is how fast an unreacted site is converted for good, if that were its only reaction. A product can fall back until its by-product leaves, or until a further step uses it up, which is assumed to take a second. Only the time that a site spends unreacted is counted, so a rate can exceed that step's. The rate includes the wait for a molecule, so it can't exceed the collisions, and methods that all reach that limit may still differ on the barrier. Tunnelling, other conformers and a weakly bound molecule's free gliding are left out, so the spread isn't the whole error. These are single steps on an ideal face, and not rates of growth.", "celsius": [150, 250, 350], "pressures_Pa": {"precursor": 10, "inhibitor": 100}}, "surfaces": {"Si₃N₄": {"is": "amorphous Si₃N₄ with 4.3 NH₂ and 4.3 NH per nm²", "note": "This is one patch of 1.2 nm² of one glass, whose sites differ from each other and from other patches'. Its top has tetrahedra that share an edge, which may be unusually reactive.", "slab's_band_edges_from_the_vacuum_eV": {"r²SCAN+rVV10": {"highest_filled": -4.53, "lowest_empty": -0.76}, "HSE06-D3(BJ)": {"highest_filled": -5.15, "lowest_empty": -0.75}}}, "SiO₂": {"is": "amorphous SiO₂ with 4.1 OH per nm²", "note": "This is one patch of 1.5 nm² of one glass, whose sites differ from each other and from other patches'. It has strained small rings, and hollows about 5 Å deep.", "slab's_band_edges_from_the_vacuum_eV": {"r²SCAN+rVV10": {"highest_filled": -8.15, "lowest_empty": -1.93}, "HSE06-D3(BJ)": {"highest_filled": -9.09, "lowest_empty": -1.75}}}}, "precursor_on_the_clean_surfaces": {"Si₃N₄": {"cell": "1.16 nm², 105 atoms before the gas, 1×1 k-points and 510 eV", "whole_molecule": {"held_by": "2 bonds between its Hf and the face's N and 1 hydrogen bond between its Cl and the face's H", "shortest_distances_Å": {"its Hf to the face's N": 2.32, "its Cl to the face's H": 2.37}, "its_most_stretched_bond": "Hf–Cl, by 7%", "bader_charge_of_the_bound_molecule_e": -0.2, "binding_energy_eV": {"r²SCAN+rVV10": -2.08, "rev-vdW-DF2": -1.84, "optB88-vdW": -2.03, "HSE06-D3(BJ)": -2.35, "ωB97M-V": -2.29, "spread": "0.51 eV (25%)"}, "vibrations": "calculated", "desorption": {"log10_prefactor_per_second_at_250_C": 17.7, "log10_rate_constant_per_second": {"r²SCAN+rVV10": [-5.6, -1.1, 1.9], "rev-vdW-DF2": [-2.8, 1.1, 3.8], "optB88-vdW": [-5.0, -0.7, 2.3], "HSE06-D3(BJ)": [-8.9, -3.8, -0.3], "ωB97M-V": [-8.2, -3.2, 0.1], "spread": [6.1, 4.9, 4.1]}}}, "fastest_reaction_by_r²SCAN+rVV10_at_250_C": {"equation": "N–H* + HfCl₄ → N–HfCl₃* + HCl", "sort": "exchange of its Cl with the face's N–H", "lengths_at_its_top_Å": {"N–H, parting": 1.52, "Hf–Cl, parting": 4.18, "Hf–N, forming": 2.13}, "reaction_energy_with_the_by_product_in_the_gas_eV": {"r²SCAN+rVV10": -0.81, "rev-vdW-DF2": -0.64, "optB88-vdW": -0.76, "HSE06-D3(BJ)": -1.02, "ωB97M-V": -0.99, "spread": "0.38 eV (47%)"}, "desorption_barrier_of_the_by_product_eV": {"r²SCAN+rVV10": 0.48, "rev-vdW-DF2": 0.44, "optB88-vdW": 0.48, "HSE06-D3(BJ)": 0.49, "ωB97M-V": 0.37, "spread": "0.12 eV (25%)"}, "vibrations": "calculated", "log10_prefactor_per_second_at_250_C": 12.0}}, "SiO₂": {"cell": "1.45 nm², 101 atoms before the gas, 1×1 k-points and 540 eV", "whole_molecule": {"held_by": "2 bonds between its Hf and the face's O and 2 hydrogen bonds between its Cl and the face's H", "shortest_distances_Å": {"its Hf to the face's O": 2.32, "its Cl to the face's H": 2.36}, "its_most_stretched_bond": "Hf–Cl, by 6%", "bader_charge_of_the_bound_molecule_e": -0.04, "binding_energy_eV": {"r²SCAN+rVV10": -1.32, "rev-vdW-DF2": -1.03, "optB88-vdW": -1.28, "HSE06-D3(BJ)": -1.36, "ωB97M-V": -1.44, "spread": "0.41 eV (31%)"}, "vibrations": "calculated", "desorption": {"log10_prefactor_per_second_at_250_C": 17.4, "log10_rate_constant_per_second": {"r²SCAN+rVV10": [3.0, 5.7, 7.6], "rev-vdW-DF2": [6.4, 8.5, 9.9], "optB88-vdW": [6.2, 8.0], "HSE06-D3(BJ)": [2.5, 5.4, 7.3], "ωB97M-V": [1.6, 4.6, 6.7]}}}, "fastest_reaction_by_r²SCAN+rVV10_at_250_C": {"equation": "O–H* + HfCl₄ → O–HfCl₃* + HCl", "sort": "exchange of its Cl with the face's O–H", "lengths_at_its_top_Å": {"O–H, parting": 1.39, "H–Cl, forming": 1.43, "Hf–O, forming": 2.1}, "reaction_energy_with_the_by_product_in_the_gas_eV": {"r²SCAN+rVV10": -0.56, "rev-vdW-DF2": -0.43, "optB88-vdW": -0.59, "HSE06-D3(BJ)": -0.66, "ωB97M-V": -0.67, "spread": "0.24 eV (43%)"}, "desorption_barrier_of_the_by_product_eV": {"r²SCAN+rVV10": 0.5, "rev-vdW-DF2": 0.4, "optB88-vdW": 0.49, "HSE06-D3(BJ)": 0.43, "ωB97M-V": 0.49, "spread": "0.10 eV (20%)"}, "vibrations": "calculated", "log10_prefactor_per_second_at_250_C": 12.5}}}, "inhibitor_on_the_clean_surfaces": {"Si₃N₄": {"cell": "1.16 nm², 105 atoms before the gas, 1×1 k-points and 540 eV", "whole_molecule": {"held_by": "1 hydrogen bond between its O and the face's H", "shortest_distances_Å": {"its O to the face's H": 2.05}, "bader_charge_of_the_bound_molecule_e": -0.04, "binding_energy_eV": {"r²SCAN+rVV10": -0.71, "rev-vdW-DF2": -0.63, "optB88-vdW": -0.8, "HSE06-D3(BJ)": -0.74, "ωB97M-V": -0.75, "spread": "0.17 eV (24%)"}, "vibrations": "calculated", "desorption": {"log10_prefactor_per_second_at_250_C": 17.0, "log10_rate_constant_per_second": {"r²SCAN+rVV10": [9.8, 11.2, 12.1], "rev-vdW-DF2": [10.9, 12.0, 12.8], "optB88-vdW": [8.8, 10.4, 11.4], "HSE06-D3(BJ)": [9.5, 11.0, 11.9], "ωB97M-V": [9.4, 10.9, 11.8], "spread": [2.1, 1.6, 1.4]}}}, "fastest_reaction_by_r²SCAN+rVV10_at_250_C": {"equation": "butanal → C₄H₈O*, with new covalent bonds", "sort": "a reaction in which the face's Si–N bond parts", "lengths_at_its_top_Å": {"Si–N, parting": 1.89, "O–Si, forming": 2.53, "C–N, forming": 1.55}, "bader_charge_of_the_gas's_atoms_at_its_end_e": -0.49, "vibrations": "calculated", "log10_prefactor_per_second_at_250_C": 11.2}, "other_reactions": [{"equation": "N–H* + butanal → N–(butanal·H)* (one of its paths)", "doubts": ["Some of these results are doubtful; see the notes after them."], "notes_on_the_results": {"doubts": ["At 250 °C its product mostly falls back.", "A neighbouring proton served, and at the path's end its group hasn't got the reacting group's own in return.", "Its reaction energy is that of a lower form of the product, to which no way was calculated."]}}, {"equation": "N–H* + butanal → N–(butanal·H)* (one of its paths)", "doubts": ["Some of these results are doubtful; see the notes after them."], "notes_on_the_results": {"doubts": ["Its reaction energy is that of a lower form of the product, to which no way was calculated."]}}, {"equation": "NH₂* + butanal → N=C₄H₈* + H₂O"}]}, "SiO₂": {"cell": "1.45 nm², 101 atoms before the gas, 1×1 k-points and 540 eV", "whole_molecule": {"held_by": "2 hydrogen bonds between its O and the face's H", "shortest_distances_Å": {"its O to the face's H": 1.8}, "bader_charge_of_the_bound_molecule_e": 0.05, "binding_energy_eV": {"r²SCAN+rVV10": -1.19, "rev-vdW-DF2": -1.14, "optB88-vdW": -1.36, "HSE06-D3(BJ)": -1.23, "ωB97M-V": -1.19, "spread": "0.22 eV (18%)"}, "vibrations": "calculated", "desorption": {"log10_prefactor_per_second_at_250_C": 18.0, "log10_rate_constant_per_second": {"r²SCAN+rVV10": [5.1, 7.6, 9.2], "rev-vdW-DF2": [5.7, 8.1, 9.6], "optB88-vdW": [3.0, 5.9, 7.8], "HSE06-D3(BJ)": [4.6, 7.2, 8.9], "ωB97M-V": [5.1, 7.6, 9.2], "spread": [2.7, 2.2, 1.8]}}}, "fastest_reaction_by_r²SCAN+rVV10_at_250_C": {"equation": "O–H* + butanal → O–(butanal·H)*", "doubts": ["Some of these results are doubtful; see the notes after them."], "sort": "addition of the face's O–H across its C=O bond", "lengths_at_its_top_Å": {"O–H, parting": 1.63, "H–O, forming": 1.02, "C–O, forming": 2.07}, "bader_charge_of_the_gas's_atoms_at_its_end_e": -0.03, "vibrations": "calculated", "log10_prefactor_per_second_at_250_C": 12.4, "notes_on_the_results": {"doubts": ["By r²SCAN+rVV10 at 250 °C its product mostly falls back, so its rate rests on the assumed further step, and would be higher if that is quicker."]}}, "other_reactions": [{"equation": "butanal → C₄H₈O*, with new covalent bonds"}]}}, "inhibitor_layers": {"Si₃N₄": {"doubts": ["Some of these results are doubtful; see the notes after them."], "height_Å": 5.4, "bonds_to_the_face": {"C–N": {"mean_Å": 1.43}, "O–Si": {"mean_Å": 1.67}}, "face's_protons_left_in_the_cell": {"N–H": 15}, "energy_of_adding_the_first_eV": {"r²SCAN+rVV10": -1.64, "rev-vdW-DF2": -1.47, "optB88-vdW": -1.55, "HSE06-D3(BJ)": -1.67, "ωB97M-V": -1.63, "spread": "0.20 eV (12%)"}, "notes_on_the_results": {"doubts": ["By r²SCAN+rVV10 this form wouldn't be taken up in 100 s at 100 Pa and then stay for a second, between 100 and 300 °C, so the layer may not form.", "The layer that we call full hides 18% of the face, not counting the face's own groups, and has an opening 9.6 Å wide. One more molecule can be added, and only our criterion on its energy stops the layer there."]}}, "SiO₂": {"no_layer": "No layer was built, since by r²SCAN+rVV10 the whole molecule leaves within a second even at 100 °C, and no reaction that was found would leave a lasting product within an hour at 1 kPa and up to 400 °C."}}, "precursor_on_a_full_layer": {"Si₃N₄": {"note": "These take the layer as given, though r²SCAN+rVV10 doesn't show it to stay at 150 or 250 or 350 °C.", "cell": "1.16 nm², with 118 atoms in the slab and its layer, 1×1 k-points and a cutoff of 540 eV", "not_searched": ["The products of an attack across the C–N bond that anchors the inhibitor didn't keep their bonds as DFT relaxed them."], "whole_molecule": {"held_by": "bonding of its Hf to the face's N and hydrogen bonding of its Cl to the face's H", "shortest_distances_Å": {"its Cl to the face's H": 2.17, "its Hf to the face's N": 2.39}, "height_of_its_Hf_above_the_undisturbed_layer's_highest_heavy_atom_Å": -2.7, "bader_charge_of_the_bound_molecule_e": -0.14, "binding_energy_eV": {"r²SCAN+rVV10": -1.92, "rev-vdW-DF2": -1.64, "optB88-vdW": -1.86, "HSE06-D3(BJ)": -2.16, "ωB97M-V": -2.06, "spread": "0.52 eV (27%)"}, "vibrations": "estimated", "desorption": {"log10_prefactor_per_second_at_250_C": 18.8, "log10_rate_constant_per_second": {"r²SCAN+rVV10": [-4.1, 0.3, 3.3], "rev-vdW-DF2": [-0.8, 3.0, 5.5], "optB88-vdW": [-3.4, 0.9, 3.7], "HSE06-D3(BJ)": [-7.0, -2.0, 1.3], "ωB97M-V": [-5.7, -1.0, 2.2], "spread": [6.2, 5.0, 4.2]}}}}}, "precursor_on_a_layer_with_one_molecule_missing": {"Si₃N₄": "The cell holds one molecule, so this is the clean surface."}, "comparison": {"about": "These are calculated steps on ideal slabs, and no forecast of whether or where a film grows, even where the methods agree. A rule that we built on such steps called 22 of 50 published cases of selective deposition rightly (44%), where always saying “no selectivity” gets 25. What follows comes from the same states as the rates above. The precursor's uptake is how often an empty site gains it for at least a second. Where the bound molecule stays that long, every collision is assumed to count, less any that a calculated saddle before that state turns back. Otherwise it's the collisions times the chance of its likeliest reaction that leaves its central atom there. It has a range where a product can fall back or carry that atom off, or where the whole molecule, if it ignored its neighbours, would fill most sites but leaves within a second, as the further step that uses that state up takes a second or no time. Where r²SCAN+rVV10 has a by-product leave within that second, its calculated exit is the further step, and gives no range. By our own criterion the inhibitor stays where a lone molecule takes the layer's form within 100 s at 100 Pa, and then can't return to the gas within a second. A form that loses an H to a metal, or an acidic one to a bare metallic nitride's N or a metal's adsorbed O (whose hop to the metal is assumed), stays instead unless it's over 0.2 eV uphill in free energy, with that H adsorbed or gone as H₂ at 0.1 Pa, and always where we lack the H's energy. The layer is then taken to be complete, unless heat removes one of its molecules, or takes one over the top of a scission on a metal (other than a β hydrogen's), within a second, which may only thin it, and the precursor then has no rate. Nor has it where a form that wouldn't last crosses such a top, or loses one of two fragments other than H, sooner than it returns to the gas. Otherwise, where no form stays the surface is taken to be clean, though a few molecules may still break there, and where only another form does, whose layer wasn't calculated, the precursor has no rate. A layer is full by our own cut-off on what a further molecule gains, and a missing molecule's site is as it was before the inhibitor came. Further bonds, cross-links and reactions of a molecule's leftover ligands are left out, and only a few sorts of loss were searched. A form that has given off a by-product is assumed not to return, though on a hydroxylated oxide it might, by taking a neighbouring OH's proton.", "the_inhibitor's_fate": {"Si₃N₄": {"note": "These leave out its decomposition, which has no calculated rate.", "r²SCAN+rVV10": ["reacts too slowly to stay", "reacts too slowly to stay", "reacts too slowly to stay"], "rev-vdW-DF2": ["reacts too slowly to stay", "reacts too slowly to stay", "doesn't stay"], "optB88-vdW": ["reacts too slowly to stay", "reacts too slowly to stay", "doesn't stay"], "HSE06-D3(BJ)": ["reacts too slowly to stay", "reacts too slowly to stay", "stays"], "ωB97M-V": ["reacts too slowly to stay", "reacts too slowly to stay", "reacts too slowly to stay"]}, "SiO₂": {"r²SCAN+rVV10": ["reacts too slowly to stay", "reacts too slowly to stay", "reacts too slowly to stay"], "rev-vdW-DF2": ["reacts too slowly to stay", "reacts too slowly to stay", "reacts too slowly to stay"], "optB88-vdW": ["reacts too slowly to stay", "reacts too slowly to stay", "reacts too slowly to stay"], "HSE06-D3(BJ)": ["reacts too slowly to stay", "reacts too slowly to stay", "reacts too slowly to stay"], "ωB97M-V": ["reacts too slowly to stay", "reacts too slowly to stay", "reacts too slowly to stay"]}}, "log10_of_the_precursor's_uptake_on_Si₃N₄_over_that_on_SiO₂": {"without the inhibitor": {"r²SCAN+rVV10": [0.0, 0.0, 0.0], "rev-vdW-DF2": [0.1, 0.4, 1.0], "optB88-vdW": [0.0, 0.0, 0.1], "HSE06-D3(BJ)": [0.0, 0.0, 0.0], "ωB97M-V": [0.0, 0.0, 0.0], "spread": [0.1, 0.4, 1.0]}}, "at_250_C": {"the inhibitor": "By r²SCAN+rVV10, on Si₃N₄ the inhibitor reacts too slowly to stay, and on SiO₂ it reacts too slowly to stay. On Si₃N₄ the inhibitor would react in about 10^2.4 s, so a longer dose or a slightly lower barrier would leave some of it.", "without the inhibitor": "By r²SCAN+rVV10, on Si₃N₄ the precursor binds by 2.1 eV and stays, and is assumed to be taken up at every collision, which is an upper limit, as any barrier on its way in is left out. On SiO₂ the precursor is taken up by reacting (O–H* + HfCl₄ → O–HfCl₃* + HCl), at about 10^4 s⁻¹. Its calculated uptake is within tenfold on the two by all 5 methods. It's over 1 s⁻¹ on both by all 5 methods."}}}